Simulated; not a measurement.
{"formula": "ScCo3C", "space_group": "Pm-3m", "property": "surface energy and work function", "of": {"face": "(1 1 1)", "terminations": ["ScCo3, with C at 1.11 Å beneath it as cut", "C, with ScCo3 at 1.11 Å beneath it as cut"]}, "method": {"name": "r²SCAN on a slab", "program": "dft", "known_error": "In our r²SCAN tests on four faces of Fe and Ni, work functions were 0.25 to 1.0 eV too low, and Fe's mean surface energy matched measurement; other magnets' are untested."}, "notes": ["The slab was started in the crystal's magnetic order, and no other was tried at the face.", "The surface stress is rough: in our test on one face of a metal, it went from 0.8 to 1.9 N/m with the mesh and the thickness.", "The moments are sizes, for each element's outermost atoms, however deep those lie. Each is within a sphere whose radius is about 0.4 of its atom's shortest bond, so a change in that bond at the face changes the value by that alone.", "The cut breaks 23.6 Co–Co (2.71 Å), 23.6 Sc–Co (2.71 Å) and 11.8 Co–C (1.92 Å) bonds per nm², for the two new faces together.", "The slab's two sides differ, so its energy and stress are their means, and any pair of numbers is in the order of the terminations.", "The slab is bare and stoichiometric. A learned potential (PET-OMat) chose its cut and starting positions, from which r²SCAN relaxed it, with its middle held. A reconstruction may have been missed, and no other thickness was tried.", "The remaining notes are on the crystal's structure and ground state.", "r²SCAN puts the magnetic metals Cr, Fe and Co too low in energy beside many of their compounds, so one that has been made can seem unstable, most of all where that element is among its competing phases.", "r²SCAN can give a metal moments that are too large, or that the real one lacks, and can choose the wrong order."], "caution": "Some of these results are doubtful; see the notes after them.", "structure": {"cell": {"a": 3.833}, "sites": [["Sc", "1a", 0, 0, 0], ["Co", "3c", 0, 0.5, 0.5], ["C", "1b", 0.5, 0.5, 0.5]], "relaxed_in": "r²SCAN", "starting_structure": "a calculated one from the Materials Project", "slab": {"atoms": 25, "thickness_A": 11.1, "surface_cell": {"a": 5.42, "b": 5.42, "gamma": 60.0}}}, "values": {"mean_surface_energy_J_per_m2": 2.41, "work_function_eV": [3.98, 4.44], "mean_tensile_surface_stress_averaged_over_directions_N_per_m": 1.9, "outer_atoms_move_out_from_slab_middle_A": [{"Co": -0.13, "Sc": 0.13}, {"C": -0.31}], "moment_within_spheres_of_topmost_atoms_μB": [{"Co": 1.6}, {"Co": 0.5}], "their_moment_within_spheres_in_the_crystal_μB": [{"Co": 1.24}, {"Co": 1.24}]}, "ground_state": {"method": "r²SCAN", "program": "dft", "energy_above_hull_meV_per_atom": 84, "magnetic_order": "ferromagnetic"}, "notes_on_the_results": {"notes": ["Those differ slightly, which adds to the error of any difference between the runs, and can by itself fail a check.", "Another cut of this face gives 2.31 J/m²."]}, "run_times": {"this_property": ["The learned potential PET-OMat, first guess at the structure, which DFT may not use (5 atoms): 9 s on 4 vCPUs (AMD EPYC).", "The learned potential PET-OMat, screening and relaxations of candidate slabs, 3 runs (at most 96 atoms): from 26 s (1 face) to 1.9 min (7 faces) on 16 vCPUs (AMD EPYC), summing to 3.0 min.", "r²SCAN relaxation in a fixed cell, 4 runs (spin-polarised, cell with vacuum): from 35 s (15 atoms, 100 k-points, 6 steps) to 4.0 min (50 atoms, 28 k-points, 6 steps) on 16 vCPUs (AMD EPYC), summing to 6.9 min.", "r²SCAN single point, 7 runs (spin-polarised): from 27 s (15 atoms, 225 k-points, cell with vacuum) to 3.0 min (50 atoms, 60 k-points, cell with vacuum) on 16 vCPUs (AMD EPYC), summing to 9.2 min.", "r²SCAN single point, 3 runs (5 atoms, spin-polarised): from 22 s (3,825 k-points) to 49 s (3,600 k-points) on 4 vCPUs (AMD EPYC), summing to 94 s.", "r²SCAN relaxation in a fixed cell, with its SCF unconverged (20 atoms, 70 k-points, spin-polarised, cell with vacuum): 7.8 min on 16 vCPUs (AMD EPYC).", "r²SCAN relaxation in a fixed cell (20 atoms, 70 k-points, spin-polarised, cell with vacuum, 6 steps): 26 min on 16 vCPUs (AMD EPYC).", "Together these used 14 vCPU-hours.", "These runs were for 5 cuts of its faces together."]}}